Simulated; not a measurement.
{"formula": "Ca2Cu3", "space_group": "Immm", "property": "relaxed structure and formation energy", "method": {"name": "r²SCAN", "program": "dft", "known_error": "On alloys and other crystals with few anions or none in our tests, it missed measured formation enthalpies by 0.05 eV per atom and volumes by 1.5% on average. Its competing phases and elements may have used any of our builds. Put on one zero, their energies agreed within 0.13 meV per atom in nine of ten, but about one magnetic run in fifty ended in another state."}, "notes": ["A learned potential took the relaxation's first steps, and DFT finished it. No distortion of lower symmetry was looked for, except any that an order of spins or orbitals brings, so the crystal may be unstable against one.", "The hull is built from a list of measured and predicted phases of these elements, in the same method. Most of those were relaxed by a learned potential and then loosely by DFT, which in a few left the potential's cell as it was.", "In our tests the cohesive energies of 22 transition metals missed by 0.4 eV per atom on average, and a compound carries its elements' errors in proportion.", "The states at the Fermi level are averaged over about 0.1 eV.", "A label such as Cu1 counts that element's sites, in the structure's order.", "The formation energy is relative to fcc Ca and fcc Cu."], "structure": {"cell": {"a": 4.337, "b": 5.055, "c": 9.033}, "sites": [["Ca", "4i", 0, 0, 0.3086], ["Cu", "2b", 0, 0.5, 0.5], ["Cu", "4g", 0, 0.247, 0]], "relaxed_in": "r²SCAN", "before_relaxation": {"source": "a calculated one from the Alexandria database", "space_group": "Immm", "cell": {"a": 4.426, "b": 5.053, "c": 9.096}, "sites": [["Ca", "4i", 0, 0, 0.3083], ["Cu", "2b", 0, 0.5, 0.5], ["Cu", "4g", 0, 0.2486, 0]]}}, "values": {"formation_energy_eV_per_atom": -0.104, "energy_above_hull_meV_per_atom": 6, "cohesive_energy_eV_per_atom": 3.27, "band_gap_eV": 0.0, "states_at_fermi_level_per_eV_per_atom": 0.46, "unenhanced_sommerfeld_coefficient_mJ_per_K2_per_mol_of_atoms": 1.08, "density_g_per_cm3": 4.54, "volume_Å3_per_atom": 19.81, "magnetic_order": "none", "dimensions_of_bonding": 3, "is_polar": false, "nearest_neighbours_Å": {"Cu–Cu": 2.5, "Ca–Cu": 3.05}, "neighbours": {"Ca": "10 Cu (6 at 3.05, 2 at 3.06 and 2 at 3.53 Å) and 5 Ca (1 at 3.46 and 4 at 3.49 Å)", "Cu1": "4 Cu at 2.50 Å and 8 Ca (4 at 3.06 and 4 at 3.53 Å) [distorted icosahedron]", "Cu2": "4 Cu (3 at 2.50 and 1 at 2.56 Å) and 6 Ca at 3.05 Å"}, "lowest_mixture_of_other_formulas": [{"formula": "CaCu", "space_group": "P2_1/m", "share_of_atoms": 0.7, "formation_energy_eV_per_atom": -0.108, "structure_is_from": "the Materials Project"}, {"formula": "CaCu5", "space_group": "P6/mmm", "share_of_atoms": 0.3, "formation_energy_eV_per_atom": -0.115, "structure_is_from": "the Materials Project"}], "energy_above_that_mixture_meV_per_atom": 6}, "notes_on_the_results": {"notes": ["Another structure of this formula, one from Alexandria in space group Cmce, lies 4 meV per atom above the crystal, which counts as a tie, and has nearly the same volume.", "No lower state came from starting with parallel or opposed spins."]}, "run_times": {"relaxation_and_ground_state": ["The learned potential PET-MAD, first guess at the structure, which DFT may not use (5 atoms): 17 s on 4 vCPUs (AMD EPYC).", "r²SCAN single point, 10 runs: from 8 s (5 atoms, 320 k-points, light settings) to 31 s (10 atoms, 160 k-points, spin-polarised, light settings) on 4 vCPUs (AMD EPYC), summing to 2.4 min.", "r²SCAN single point, 2 runs (10 atoms, 192 k-points, spin-polarised, light settings): 10 to 11 s each on 16 vCPUs (AMD EPYC).", "r²SCAN relaxation (5 atoms, 432 k-points, 5 steps): 16 s on 4 vCPUs (AMD EPYC).", "r²SCAN single point with band energies (5 atoms, 576 k-points, bands at 348 k-points): 17 s on 4 vCPUs (AMD EPYC).", "Together these used 19 vCPU-minutes."]}}